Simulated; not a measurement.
{"formula": "BaInAsO", "space_group": "Pmc2_1", "property": "spontaneous polarisation and its reversal", "method": {"name": "r²SCAN+rVV10, by the Berry phase along a path from a relaxed non-polar structure, at 0 K", "program": "The DFT code, with our own scripts for that structure, the path, the branch and the barrier", "known_error": "In our tests on 22 ferroelectric phases, the polarisation at 0 K was typically 28% from the one measured at finite temperature and usually too high, by half or more in all five with barriers under 5 meV per atom. At worst it was 6.6 times the measured one in SrBi₂Ta₂O₉ and 3.5 times in Sn₂P₂S₆, or 1.9 and 2.3 times other published values, which we took up only after seeing those misses. No measurement tests the barrier or the field."}, "notes": ["The polarisation is the change from the reference, a non-polar structure halfway to the reversed crystal, on the one branch that the Berry phase follows over 6 points of a path from there to the crystal, which are interpolated and not relaxed. It is the charge that this route carries, and one that moves other atoms, or turns whole molecules, can give another size or the opposite sign.", "The reference was relaxed with its symmetry held, and is given with its own axes, origin and order of sites.", "The shifts of the crystal's sites run from the reference to the crystal, and are measured from the mean of the O atoms.", "The reference is the top of the path. Another route could be easier.", "The ideal field comes from the path's steepest slope of the energy against the polarisation, with the whole crystal turning over at once. Real crystals switch at far lower fields, by moving the walls between domains, if they don't break down first.", "The search went on to far references, which take a large shear, or a shift of over 1.2 Å for some atom or 0.56 Å as a root mean square.", "References were sought only in the crystal's primitive cell. An antipolar order that needs a larger cell wasn't tried, and could lie far lower, even below the crystal.", "The remaining notes are on the crystal's structure and ground state.", "The gap of an oxide of Zn, Cd, In or tetravalent Sn in r²SCAN+rVV10 is often half the real one."], "values": {"spontaneous_polarisation_μC_per_cm2": 30.6, "switching_barrier_upper_bound_meV_per_atom": 78.5, "polar_well_depth_upper_bound_meV_per_atom": 78.5, "ideal_switching_field_upper_bound_MV_per_cm": 24.1, "its_components_along_the_axes_μC_per_cm2": {"c": -30.6}, "quanta_between_branches_μC_per_cm2": {"c": 47.4}, "shifts_along_the_polarisation_Å": {"Ba": 0.58, "In": 1.08, "As": 0.56, "O": 0.0}, "reference_band_gap_eV": 0.77, "reference_energy_above_the_crystal_meV_per_atom": 78.5, "reference_structure": {"space_group": "Pmma", "cell": {"a": 6.732, "b": 4.318, "c": 8.04}, "sites": [["Ba", "2e", 0.25, 0, 0.2267], ["In", "2f", 0.25, 0.5, 0.6324], ["As", "2e", 0.25, 0, 0.8053], ["O", "2f", 0.25, 0.5, 0.3805]]}}, "structure": {"cell": {"a": 4.425, "b": 7.638, "c": 6.574}, "sites": [["Ba", "2a", 0, 0.237, 0], ["In", "2b", 0.5, 0.3653, 0.4239], ["As", "2a", 0, 0.1992, 0.5032], ["O", "2b", 0.5, 0.3933, 0.0884]], "relaxed_in": "r²SCAN+rVV10", "starting_structure": "a calculated one from the Open Quantum Materials Database"}, "ground_state": {"method": "r²SCAN+rVV10", "program": "dft", "energy_above_hull_meV_per_atom": 83, "magnetic_order": "none"}, "notes_on_the_results": {"notes": ["The path has a gap at every point that was calculated.", "A far one, in space group P2/m, lies 564 meV per atom above the crystal. It gives no polarisation, since it has no gap, or one under 0.15 eV, in r²SCAN+rVV10 (whose gaps are usually too narrow).", "A far one, in space group P4/mmm, lies 683 meV per atom above the crystal. It gives no polarisation, since it has no gap, or one under 0.15 eV, in r²SCAN+rVV10 (whose gaps are usually too narrow)."]}, "run_times": {"this_property": ["r²SCAN+rVV10 relaxation, 6 runs (8 atoms): from 9 s (160 k-points, 5 steps) to 27 s (90 k-points, 8 steps) on 16 vCPUs, summing to 90 s.", "r²SCAN+rVV10 single point (8 atoms, 168 k-points): 21 s on 4 vCPUs (Intel Xeon).", "r²SCAN+rVV10 single point (8 atoms, 400 k-points): 24 s on 16 vCPUs (Intel Xeon).", "r²SCAN+rVV10 single point with band energies (8 atoms, 108 k-points, bands at 117 k-points): 12 s on 16 vCPUs (Intel Xeon).", "r²SCAN+rVV10 single point with band energies (8 atoms, 108 k-points, bands at 8 k-points): 22 s on 4 vCPUs (Intel Xeon).", "r²SCAN+rVV10 single point with Berry-phase polarisation, 6 runs (8 atoms, 270 k-points): 25 to 38 s each on 4 vCPUs (Intel Xeon), summing to 3.2 min.", "The learned potential PET-OMat, screening of polarisation-switching paths (8 atoms, 2 paths): 8 s on 4 vCPUs (Intel Xeon).", "Together these used 50 vCPU-minutes."]}}